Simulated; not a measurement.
{"formula": "BaZnIrO5", "space_group": "C2/c", "property": "relaxed structure and formation energy", "method": {"name": "r²SCAN", "program": "our DFT code", "known_error": "On oxides and halides in our tests, it missed measured formation enthalpies by 0.07 eV per atom and volumes by 1% on average. Its competing phases and elements may have used any of our builds. Put on one zero, their energies agreed within 0.13 meV per atom in nine of ten, but about one magnetic run in fifty ended in another state."}, "notes": ["A learned potential took the relaxation's first steps, and DFT finished it. No distortion of lower symmetry was looked for, except any that an order of spins or orbitals brings, so the crystal may be unstable against one.", "The values with spin–orbit coupling rest on a further run, with no atom moved and the spins started along c. All the others leave it out. In our tests on six compounds, our DFT code and VASP differed by 0.01 eV per atom on average in the coupling's effect on the formation energy.", "The hull is built from a list of measured and predicted phases of these elements, in the same method. Most of those were relaxed by a learned potential and then loosely by DFT, which in a few left the potential's cell as it was.", "In our tests the cohesive energies of 22 transition metals missed by 0.4 eV per atom on average, and a compound carries its elements' errors in proportion.", "A label such as O1 counts that element's sites, in the structure's order.", "The formation energy is relative to bcc Ba, hcp Zn, fcc Ir and O₂ molecules.", "Our list of phases has no other structure of this formula, so none was compared.", "Its gap is called direct or indirect in the zone of the magnetic cell, which is twice as large as the crystal's primitive cell and folds its bands.", "With spin–orbit coupling a gap in r²SCAN is usually too narrow, so it needn't be nearer the real one than the gap without.", "The magnetic orders were compared without spin–orbit coupling, which is strong on Ir, and can change which is lowest.", "r²SCAN can choose the wrong magnetic order, or give one to a crystal that really has none."], "caution": "Some of these results are doubtful; see the notes after them.", "structure": {"cell": {"a": 6.811, "b": 9.579, "c": 7.312, "beta": 111.02}, "sites": [["Ba", "4e", 0, 0.3386, 0.25], ["Zn", "4e", 0, 0.691, 0.25], ["Ir", "4a", 0, 0, 0], ["O", "4e", 0, 0.0591, 0.25], ["O", "8f", 0.0928, 0.1858, 0.5896], ["O", "8f", 0.2111, 0.4361, 0.9287]], "relaxed_in": "r²SCAN", "before_relaxation": {"source": "a calculated one from the Alexandria database", "space_group": "C2/c", "cell": {"a": 6.926, "b": 9.706, "c": 7.433, "beta": 111.65}, "sites": [["Ba", "4e", 0, 0.3378, 0.25], ["Zn", "4e", 0, 0.6923, 0.25], ["Ir", "4a", 0, 0, 0], ["O", "4e", 0, 0.0584, 0.25], ["O", "8f", 0.0929, 0.1871, 0.5881], ["O", "8f", 0.2105, 0.4374, 0.927]]}}, "values": {"formation_energy_eV_per_atom": -1.589, "energy_above_hull_meV_per_atom": 61, "cohesive_energy_eV_per_atom": 4.69, "band_gap_eV": 0.5, "gap_is_direct": false, "least_direct_gap_eV": 0.53, "density_g_per_cm3": 7.08, "volume_Å3_per_atom": 13.92, "magnetic_order": "antiferromagnetic", "kind_of_order_is_decided_in_this_method": true, "net_moment_μB_per_formula_unit": 0.0, "formation_energy_with_spin_orbit_eV_per_atom": -1.6, "band_gap_with_spin_orbit_eV": 0.3, "dimensions_of_bonding": 3, "is_polar": false, "nearest_neighbours_Å": {"Ir–O": 1.91, "Zn–O": 1.92, "Ba–O": 2.61}, "neighbours": {"Ba": "9 O (7 at 2.61 to 2.75 and 2 at 3.30 Å) [2 more O at 3.79 Å]", "Zn": "4 O (2 at 1.92 and 2 at 1.98 Å) [ZnO₄ tetrahedron, angles 104 to 117°]", "Ir": "6 O (2 at 1.91, 2 at 1.92 and 2 at 1.94 Å) [IrO₆ octahedron, angles 87 to 93°]", "O1": "2 Ir at 1.91 Å (146° apart) and 1 Ba at 2.68 Å", "O2": "1 Zn at 1.92 Å, 1 Ir at 1.92 Å (Zn–O–Ir 129°) and 2 Ba at 2.61 and 2.75 Å", "O3": "1 Ir at 1.94 Å, 1 Zn at 1.98 Å (Ir–O–Zn 143°) and 2 Ba at 2.66 and 3.30 Å"}, "shortest_distances_of_other_pairs_Å": {"Ba–Zn": 3.38, "Zn–Ir": 3.48, "Ba–Ir": 3.59, "Ir–Ir": 3.66}, "lowest_mixture_of_other_formulas": [{"formula": "Ba4Ir6O19", "space_group": "I23", "share_of_atoms": 0.362, "formation_energy_eV_per_atom": -1.574, "structure_is_by_analogy": true}, {"formula": "Ba3Ir2O9", "space_group": "R-3c", "share_of_atoms": 0.35, "formation_energy_eV_per_atom": -1.912, "structure_is_from": "Alexandria"}, {"formula": "ZnO", "space_group": "P6_3mc", "share_of_atoms": 0.25, "formation_energy_eV_per_atom": -1.636, "structure_is_from": "the Materials Project"}, {"formula": "O2", "space_group": "C2/m", "share_of_atoms": 0.037, "formation_energy_eV_per_atom": -0.028, "structure_is_from": "the Materials Project"}], "energy_above_that_mixture_meV_per_atom": 61}, "notes_on_the_results": {"notes": ["Through its 9 O, Ba shares edges with 4 Ba, 3 Zn and 4 Ir, and corners with 2 Zn and 2 Ir. Through its 4 O, Zn shares edges with 3 Ba, and corners with 2 Ba and 4 Ir. Through its 6 O, Ir shares edges with 4 Ba, and corners with 2 Ba, 4 Zn and 2 Ir (Ir–O–Ir 146°).", "Its band edges weren't searched for again with spin–orbit coupling, so its gap with that may be too wide.", "Without a U, the gap in r²SCAN of a compound with moments on an open d shell can be several times too narrow."]}, "run_times": {"relaxation_and_ground_state": ["The learned potential PET-MAD, first guess at the structure, which DFT may not use (16 atoms): 16 s on 4 vCPUs (Intel Xeon).", "Our DFT code, r²SCAN single point, 2 runs (16 atoms): 16 s (144 k-points, light settings) and 17 s (45 k-points, spin-polarised) on 4 vCPUs (AMD EPYC).", "Our DFT code, r²SCAN single point, 15 runs (spin-polarised): from 8 s (16 atoms, 144 k-points, light settings) to 46 s (32 atoms, 96 k-points) on 16 vCPUs (AMD EPYC), summing to 5.5 min.", "Our DFT code, r²SCAN relaxation, 3 runs (spin-polarised): from 23 s to 35 s (both of those: 32 atoms, 48 k-points, 6 steps) on 16 vCPUs (AMD EPYC), summing to 86 s.", "Our DFT code, r²SCAN single point with band energies, 4 runs (32 atoms, spin-polarised): from 17 s (24 k-points, bands at 12 k-points) to 63 s (96 k-points, bands at 123 k-points) on 16 vCPUs (AMD EPYC), summing to 2.4 min.", "Our DFT code, r²SCAN+SOC single point with band energies (32 atoms, 24 k-points, bands at 12 k-points): 44 s on 16 vCPUs (AMD EPYC).", "Together these used 2.8 vCPU-hours."]}}